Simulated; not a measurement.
{"material": "amorphous Mg₀.₇Si₀.₃O₁.₃ on 4H-SiC", "family": "amorphous insulators on GaN and silicon carbide", "design": {"channel": "4H-SiC", "host": "Mg", "guest": "Si", "share": 0.3, "nitrogen": 0}, "what": "one periodic stack of amorphous Mg₀.₇Si₀.₃O₁.₃ and 4H-SiC(0001), with two interfaces", "formula": "Mg35C120H24O77Si135", "method": "Quenched from the melt with the learned potential PET-MAD, and partly relaxed in r²SCAN with the channel's inner planes held. The barriers use this stack's line-up, HSE06 edges for the channel, and dielectric-dependent PBE0 edges for the vibrating glass. The channel is two mirrored halves, whose backs are capped with hydrogen and face each other across a gap.", "check_against_measurements": {"summary": "Barriers for holes were compared with 18 photoemission values from three groups, mostly of simple oxides on GaN. A change of insulator within one group's values was 0.63 eV off, against 1.03 eV for predicting no change, but among the metal oxides alone it was hardly better than predicting no change. Barriers for electrons failed the same check (1.6 eV off, no better than no change), and oxynitrides, the interface's own dipole and the other properties are unchecked.", "properties": {"barrier for holes": {"bar": "missed, with an error in a change of 0.63 eV, where 0.5 was allowed and predicting no change gives 1.03", "least_change_taken_as_resolved": "0.65 eV"}}, "failed": {"barrier for electrons": "an error in a change of 1.63 eV, against a bar of 0.50 and 1.60 for predicting no change"}}, "known_limit": "Against 12 measured cases on GaN and SiC, ten of this method's conduction edges were within about 0.8 eV, as often high as low. MgO's was about 3 eV too low, and that of an oxide of Al and Ti 1.5 eV too high. So a change in the barrier for electrons between insulators was no better than predicting none.", "caveats": ["By our own rule, a cell is partly crystallised if its cations' strongest Bragg peak is over half a perfect crystal's. Glassy ones have 0.15 to 0.4 of it, and some lie between.", "The hybrid's gaps of these glasses can miss those of real films by about 2 eV either way. Silica's is 9.9 eV against a measured 8.9 (Afanas'ev and Stesmans, 2000), and MgO's barriers on GaN are 2.3 eV for holes and 0.1 for electrons, against a measured 1.2 and 2.8 (Supardan and colleagues, 2019)."], "why_null": "On GaN, this method put the conduction edge about 3 eV too low for MgO, and 1.5 eV too high for an oxide of Al and Ti, so it gives no barrier for electrons for insulators like those.", "quench_ps": 13.8, "partly_crystallised": false, "strongest_bragg_peak_of_the_cations": 0.271, "barriers_ev": {"electrons": null, "holes": 3.091}, "r2scan_gap_at_one_k_point_ev": 2.926, "largest_force_left_ev_angstrom": 0.101, "structure_from_learned_potential": {"lattice_angstrom": [[9.228, 5.328, 0.0], [-9.228, 5.328, 0.0], [0.0, 0.0, 45.219]], "sites_fractional": [["Si", 0.0063, 0.5178, 0.6072], ["Si", 0.17, 0.841, 0.604], ["Si", 0.005, 0.0032, 0.6045], ["Si", 0.1672, 0.3377, 0.6076], ["Si", 0.3331, 0.6705, 0.6056], ["Si", 0.3377, 0.1726, 0.604], ["Si", 0.5009, 0.5062, 0.6064], ["Si", 0.6647, 0.8323, 0.6066], ["Si", 0.5035, 0.0055, 0.6063], ["Si", 0.6743, 0.3413, 0.6062], ["Si", 0.8334, 0.6707, 0.6055], ["Si", 0.835, 0.1734, 0.6078], ["C", 0.171, 0.6753, 0.5913], ["C", 0.3377, 0.0056, 0.5912], ["C", 0.1685, 0.1722, 0.5917], ["C", 0.3332, 0.5022, 0.5927], ["C", 0.502, 0.8373, 0.5924], ["C", 0.5043, 0.3404, 0.5931], ["C", 0.6659, 0.6694, 0.5917], ["C", 0.8347, 0.0027, 0.5942], ["C", 0.6695, 0.1714, 0.5924], ["C", 0.8373, 0.5067, 0.5918], ["C", 0.0014, 0.8367, 0.5912], ["C", 0.0022, 0.3423, 0.5941], ["Si", 0.1671, 0.6678, 0.55], ["Si", 0.3343, 0.0007, 0.5498], ["Si", 0.1668, 0.1678, 0.5501], ["Si", 0.3331, 0.5, 0.5506], ["Si", 0.5004, 0.8339, 0.5505], ["Si", 0.5009, 0.335, 0.5505], ["Si", 0.666, 0.6669, 0.5502], ["Si", 0.8332, 0.0002, 0.5509], ["Si", 0.6674, 0.1675, 0.5506], ["Si", 0.8342, 0.5008, 0.5504], ["Si", 1.0, 0.8336, 0.5498], ["Si", 0.0002, 0.3353, 0.5513], ["C", 0.1667, 0.5, 0.5365], ["C", 0.3333, 0.8333, 0.5365], ["C", 0.1667, 1.0, 0.5365], ["C", 0.3333, 0.3333, 0.5365], ["C", 0.5, 0.6667, 0.5365], ["C", 0.5, 0.1667, 0.5365], ["C", 0.6667, 0.5, 0.5365], ["C", 0.8333, 0.8333, 0.5365], ["C", 0.6667, 1.0, 0.5365], ["C", 0.8333, 0.3333, 0.5365], ["C", 0.0, 0.6667, 0.5365], ["C", 0.0, 0.1667, 0.5365], ["Si", 0.1667, 0.5, 0.4947], ["Si", 0.3333, 0.8333, 0.4947], ["Si", 0.1667, 1.0, 0.4947], ["Si", 0.3333, 0.3333, 0.4947], ["Si", 0.5, 0.6667, 0.4947], ["Si", 0.5, 0.1667, 0.4947], ["Si", 0.6667, 0.5, 0.4947], ["Si", 0.8333, 0.8333, 0.4947], ["Si", 0.6667, 1.0, 0.4947], ["Si", 0.8333, 0.3333, 0.4947], ["Si", 0.0, 0.6667, 0.4947], ["Si", 0.0, 0.1667, 0.4947], ["C", 0.1667, 0.6667, 0.4807], ["C", 0.3333, 0.0, 0.4807], ["C", 0.1667, 0.1667, 0.4807], ["C", 0.3333, 0.5, 0.4807], ["C", 0.5, 0.8333, 0.4807], ["C", 0.5, 0.3333, 0.4807], ["C", 0.6667, 0.6667, 0.4807], ["C", 0.8333, 0.0, 0.4807], ["C", 0.6667, 0.1667, 0.4807], ["C", 0.8333, 0.5, 0.4807], ["C", 0.0, 0.8333, 0.4807], ["C", 0.0, 0.3333, 0.4807], ["Si", 0.1667, 0.6667, 0.439], ["Si", 0.3333, 0.0, 0.439], ["Si", 0.1667, 0.1667, 0.439], ["Si", 0.3333, 0.5, 0.439], ["Si", 0.5, 0.8333, 0.439], ["Si", 0.5, 0.3333, 0.439], ["Si", 0.6667, 0.6667, 0.439], ["Si", 0.8333, 0.0, 0.439], ["Si", 0.6667, 0.1667, 0.439], ["Si", 0.8333, 0.5, 0.439], ["Si", 0.0, 0.8333, 0.439], ["Si", 0.0, 0.3333, 0.439], ["C", 1.0, 0.5, 0.4252], ["C", 0.1667, 0.8333, 0.4252], ["C", 0.0, 0.0, 0.4252], ["C", 0.1667, 0.3333, 0.4252], ["C", 0.3333, 0.6667, 0.4252], ["C", 0.3333, 0.1667, 0.4252], ["C", 0.5, 0.5, 0.4252], ["C", 0.6667, 0.8333, 0.4252], ["C", 0.5, 1.0, 0.4252], ["C", 0.6667, 0.3333, 0.4252], ["C", 0.8333, 0.6667, 0.4252], ["C", 0.8333, 0.1667, 0.4252], ["Si", 1.0, 0.5, 0.3833], ["Si", 0.1667, 0.8333, 0.3833], ["Si", 0.0, 0.0, 0.3833], ["Si", 0.1667, 0.3333, 0.3833], ["Si", 0.3333, 0.6667, 0.3833], ["Si", 0.3333, 0.1667, 0.3833], ["Si", 0.5, 0.5, 0.3833], ["Si", 0.6667, 0.8333, 0.3833], ["Si", 0.5, 1.0, 0.3833], ["Si", 0.6667, 0.3333, 0.3833], ["Si", 0.8333, 0.6667, 0.3833], ["Si", 0.8333, 0.1667, 0.3833], ["C", 0.1667, 0.6667, 0.3694], ["C", 0.3333, 0.0, 0.3694], ["C", 0.1667, 0.1667, 0.3694], ["C", 0.3333, 0.5, 0.3694], ["C", 0.5, 0.8333, 0.3694], ["C", 0.5, 0.3333, 0.3694], ["C", 0.6667, 0.6667, 0.3694], ["C", 0.8333, 0.0, 0.3694], ["C", 0.6667, 0.1667, 0.3694], ["C", 0.8333, 0.5, 0.3694], ["C", 0.0, 0.8333, 0.3694], ["C", 0.0, 0.3333, 0.3694], ["H", 0.1667, 0.6667, 0.3457], ["H", 0.3333, 0.0, 0.3457], ["H", 0.1667, 0.1667, 0.3457], ["H", 0.3333, 0.5, 0.3457], ["H", 0.5, 0.8333, 0.3457], ["H", 0.5, 0.3333, 0.3457], ["H", 0.6667, 0.6667, 0.3457], ["H", 0.8333, 0.0, 0.3457], ["H", 0.6667, 0.1667, 0.3457], ["H", 0.8333, 0.5, 0.3457], ["H", 0.0, 0.8333, 0.3457], ["H", 0.0, 0.3333, 0.3457], ["Si", 0.0023, 0.5002, 0.9993], ["Si", 0.1664, 0.8313, 0.9997], ["Si", 0.0025, 0.0023, 0.001], ["Si", 0.1632, 0.3317, 0.9995], ["Si", 0.332, 0.6679, 0.9999], ["Si", 0.3333, 0.1658, 0.9999], ["Si", 0.4932, 0.4944, 0.9998], ["Si", 0.6624, 0.8308, 0.0022], ["Si", 0.4984, 0.0019, 0.9997], ["Si", 0.6659, 0.334, 0.9996], ["Si", 0.8309, 0.6754, 0.0005], ["Si", 0.8288, 0.1654, 0.9981], ["C", 0.1654, 0.6659, 0.0142], ["C", 0.3318, 0.9987, 0.0141], ["C", 0.168, 0.1688, 0.0143], ["C", 0.3303, 0.4995, 0.0135], ["C", 0.4985, 0.835, 0.014], ["C", 0.4994, 0.3327, 0.0139], ["C", 0.6617, 0.6637, 0.0142], ["C", 0.8318, 0.0002, 0.0134], ["C", 0.6659, 0.1674, 0.0134], ["C", 0.8341, 0.5055, 0.012], ["C", 0.9999, 0.8341, 0.0139], ["C", 0.9955, 0.3307, 0.0133], ["Si", 0.1664, 0.6664, 0.0557], ["Si", 0.3332, 0.9997, 0.0556], ["Si", 0.1672, 0.1673, 0.0557], ["Si", 0.3325, 0.4996, 0.0555], ["Si", 0.4994, 0.8338, 0.0559], ["Si", 0.4997, 0.333, 0.0556], ["Si", 0.6657, 0.6656, 0.0561], ["Si", 0.8333, 0.0009, 0.0556], ["Si", 0.6667, 0.1668, 0.0554], ["Si", 0.8337, 0.5013, 0.0551], ["Si", 0.0002, 0.8332, 0.0558], ["Si", 0.9989, 0.3326, 0.0553], ["C", 0.1667, 0.5, 0.0695], ["C", 0.3333, 0.8333, 0.0695], ["C", 0.1667, 1.0, 0.0695], ["C", 0.3333, 0.3333, 0.0695], ["C", 0.5, 0.6667, 0.0695], ["C", 0.5, 0.1667, 0.0695], ["C", 0.6667, 0.5, 0.0695], ["C", 0.8333, 0.8333, 0.0695], ["C", 0.6667, 1.0, 0.0695], ["C", 0.8333, 0.3333, 0.0695], ["C", 0.0, 0.6667, 0.0695], ["C", 0.0, 0.1667, 0.0695], ["Si", 0.1667, 0.5, 0.1114], ["Si", 0.3333, 0.8333, 0.1114], ["Si", 0.1667, 1.0, 0.1114], ["Si", 0.3333, 0.3333, 0.1114], ["Si", 0.5, 0.6667, 0.1114], ["Si", 0.5, 0.1667, 0.1114], ["Si", 0.6667, 0.5, 0.1114], ["Si", 0.8333, 0.8333, 0.1114], ["Si", 0.6667, 1.0, 0.1114], ["Si", 0.8333, 0.3333, 0.1114], ["Si", 0.0, 0.6667, 0.1114], ["Si", 0.0, 0.1667, 0.1114], ["C", 0.1667, 0.6667, 0.1253], ["C", 0.3333, 0.0, 0.1253], ["C", 0.1667, 0.1667, 0.1253], ["C", 0.3333, 0.5, 0.1253], ["C", 0.5, 0.8333, 0.1253], ["C", 0.5, 0.3333, 0.1253], ["C", 0.6667, 0.6667, 0.1253], ["C", 0.8333, 0.0, 0.1253], ["C", 0.6667, 0.1667, 0.1253], ["C", 0.8333, 0.5, 0.1253], ["C", 0.0, 0.8333, 0.1253], ["C", 0.0, 0.3333, 0.1253], ["Si", 0.1667, 0.6667, 0.1671], ["Si", 0.3333, 0.0, 0.1671], ["Si", 0.1667, 0.1667, 0.1671], ["Si", 0.3333, 0.5, 0.1671], ["Si", 0.5, 0.8333, 0.1671], ["Si", 0.5, 0.3333, 0.1671], ["Si", 0.6667, 0.6667, 0.1671], ["Si", 0.8333, 0.0, 0.1671], ["Si", 0.6667, 0.1667, 0.1671], ["Si", 0.8333, 0.5, 0.1671], ["Si", 0.0, 0.8333, 0.1671], ["Si", 0.0, 0.3333, 0.1671], ["C", 1.0, 0.5, 0.1808], ["C", 0.1667, 0.8333, 0.1808], ["C", 0.0, 0.0, 0.1808], ["C", 0.1667, 0.3333, 0.1808], ["C", 0.3333, 0.6667, 0.1808], ["C", 0.3333, 0.1667, 0.1808], ["C", 0.5, 0.5, 0.1808], ["C", 0.6667, 0.8333, 0.1808], ["C", 0.5, 1.0, 0.1808], ["C", 0.6667, 0.3333, 0.1808], ["C", 0.8333, 0.6667, 0.1808], ["C", 0.8333, 0.1667, 0.1808], ["Si", 1.0, 0.5, 0.2227], ["Si", 0.1667, 0.8333, 0.2227], ["Si", 0.0, 0.0, 0.2227], ["Si", 0.1667, 0.3333, 0.2227], ["Si", 0.3333, 0.6667, 0.2227], ["Si", 0.3333, 0.1667, 0.2227], ["Si", 0.5, 0.5, 0.2227], ["Si", 0.6667, 0.8333, 0.2227], ["Si", 0.5, 1.0, 0.2227], ["Si", 0.6667, 0.3333, 0.2227], ["Si", 0.8333, 0.6667, 0.2227], ["Si", 0.8333, 0.1667, 0.2227], ["C", 0.1667, 0.6667, 0.2367], ["C", 0.3333, 0.0, 0.2367], ["C", 0.1667, 0.1667, 0.2367], ["C", 0.3333, 0.5, 0.2367], ["C", 0.5, 0.8333, 0.2367], ["C", 0.5, 0.3333, 0.2367], ["C", 0.6667, 0.6667, 0.2367], ["C", 0.8333, 0.0, 0.2367], ["C", 0.6667, 0.1667, 0.2367], ["C", 0.8333, 0.5, 0.2367], ["C", 0.0, 0.8333, 0.2367], ["C", 0.0, 0.3333, 0.2367], ["H", 0.1667, 0.6667, 0.2603], ["H", 0.3333, 0.0, 0.2603], ["H", 0.1667, 0.1667, 0.2603], ["H", 0.3333, 0.5, 0.2603], ["H", 0.5, 0.8333, 0.2603], ["H", 0.5, 0.3333, 0.2603], ["H", 0.6667, 0.6667, 0.2603], ["H", 0.8333, 0.0, 0.2603], ["H", 0.6667, 0.1667, 0.2603], ["H", 0.8333, 0.5, 0.2603], ["H", 0.0, 0.8333, 0.2603], ["H", 0.0, 0.3333, 0.2603], ["Si", 0.7377, 0.7662, 0.941], ["O", 0.2618, 0.7993, 0.6885], ["O", 0.634, 0.1709, 0.9053], ["O", 0.3133, 0.8932, 0.7981], ["O", 0.3279, 0.6737, 0.9642], ["O", 0.9243, 0.3048, 0.8072], ["Si", 0.2825, 0.3471, 0.7443], ["Mg", 0.1627, 0.0009, 0.7596], ["O", 0.5106, 0.3478, 0.9155], ["Mg", 0.0817, 0.4252, 0.7236], ["Mg", 0.6628, 0.1765, 0.6645], ["O", 0.7546, 0.2635, 0.7585], ["Si", 0.5406, 0.5315, 0.8382], ["Si", 0.2992, 0.8442, 0.7242], ["O", 0.1305, 0.0924, 0.8062], ["O", 0.6641, 0.7499, 0.752], ["O", 0.341, 0.7333, 0.7409], ["Mg", 0.9299, 0.0219, 0.8881], ["Mg", 0.7115, 0.2366, 0.8058], ["O", 0.8216, 0.1521, 0.9608], ["Mg", 0.8397, 0.5193, 0.9488], ["O", 0.8752, 0.9782, 0.6896], ["Mg", 0.1867, 0.5068, 0.9424], ["Mg", 0.2001, 0.7015, 0.7753], ["Mg", 0.6697, 0.8339, 0.8254], ["Si", 0.9788, 0.9479, 0.8187], ["O", 0.5127, 0.1465, 0.8196], ["Si", 0.5847, 0.6643, 0.6657], ["O", 0.8214, 0.0347, 0.7459], ["O", 0.2527, 0.0419, 0.8568], ["O", 0.0325, 0.0078, 0.6421], ["Mg", 0.8876, 0.8101, 0.674], ["O", 0.7711, 0.5336, 0.7439], ["O", 0.3373, 0.1596, 0.9641], ["O", 0.8498, 0.465, 0.9097], ["Mg", 0.1789, 0.8075, 0.8349], ["O", 0.1642, 0.331, 0.644], ["Mg", 0.4077, 0.6678, 0.8899], ["O", 0.5078, 0.0073, 0.6424], ["O", 0.0986, 0.7865, 0.8769], ["O", 0.1826, 0.5698, 0.9011], ["O", 0.1307, 0.3935, 0.8438], ["O", 0.6464, 0.8093, 0.6438], ["O", 0.5013, 0.0037, 0.9632], ["O", 0.5008, 0.5199, 0.6438], ["O", 0.9549, 0.8784, 0.7472], ["O", 0.0002, 0.5113, 0.7533], ["Si", 0.0958, 0.6538, 0.674], ["Mg", 0.6456, 0.9699, 0.939], ["Mg", 0.3343, 0.8345, 0.9402], ["O", 0.2574, 0.4062, 0.713], ["Si", 0.1875, 0.9558, 0.887], ["O", 0.2876, 0.1972, 0.7428], ["Mg", 0.5058, 0.1862, 0.939], ["O", 0.5919, 0.2767, 0.6968], ["Mg", 0.379, 0.1653, 0.7064], ["O", 0.4684, 0.6767, 0.6874], ["O", 0.9243, 0.4824, 0.8501], ["O", 0.6529, 0.6322, 0.8112], ["O", 0.0121, 0.0043, 0.9653], ["O", 0.1442, 0.3241, 0.7659], ["O", 0.6103, 0.9741, 0.8095], ["O", 0.0252, 0.5721, 0.642], ["O", 0.8063, 0.9122, 0.9213], ["Mg", 0.1719, 0.9998, 0.9444], ["O", 0.4873, 0.8473, 0.9118], ["O", 0.5133, 0.6544, 0.8538], ["Mg", 0.481, 0.9929, 0.8874], ["O", 0.1701, 0.8332, 0.9636], ["O", 0.8248, 0.6747, 0.6406], ["O", 0.8336, 0.1712, 0.6438], ["O", 0.171, 0.8651, 0.6409], ["Mg", 0.7064, 0.4744, 0.6749], ["Si", 0.1874, 0.0164, 0.6548], ["Mg", 0.4714, 0.6561, 0.7315], ["O", 0.9924, 0.8023, 0.8185], ["Mg", 0.6164, 0.1581, 0.7266], ["O", 0.3935, 0.3831, 0.8259], ["O", 0.8914, 0.9578, 0.8473], ["O", 0.6562, 0.8168, 0.9656], ["Si", 0.8196, 0.0647, 0.7092], ["O", 0.8478, 0.9269, 0.7943], ["O", 0.9754, 0.6851, 0.6894], ["Mg", 0.2717, 0.5, 0.6713], ["O", 0.1177, 0.5299, 0.6888], ["O", 0.3257, 0.6675, 0.6412], ["O", 0.687, 0.3466, 0.6418], ["Si", 0.8178, 0.8871, 0.759], ["O", 0.6738, 0.3379, 0.9637], ["O", 0.6631, 0.0422, 0.6996], ["Mg", 0.4487, 0.8368, 0.6668], ["O", 0.6908, 0.6456, 0.688], ["Mg", 0.9567, 0.7041, 0.7318], ["Mg", 0.8263, 0.5886, 0.8288], ["Si", 0.8293, 0.4429, 0.7627], ["O", 0.16, 0.8199, 0.7442], ["O", 0.3471, 0.4712, 0.9114], ["O", 0.979, 0.2203, 0.9046], ["Si", 0.4834, 0.4726, 0.9277], ["O", 0.0939, 0.0124, 0.9052], ["O", 0.4023, 0.8907, 0.8505], ["O", 0.4828, 0.4849, 0.9638], ["Mg", 0.8345, 0.2765, 0.9202], ["O", 0.4129, 0.0149, 0.7264], ["O", 0.314, 0.9815, 0.9118], ["Si", 0.0257, 0.4482, 0.8284], ["O", 0.4336, 0.4808, 0.7565], ["O", 0.7738, 0.4493, 0.7959], ["O", 0.8198, 0.6916, 0.9618], ["Mg", 0.6649, 0.3736, 0.8887], ["O", 0.1904, 0.0325, 0.6891], ["O", 0.151, 0.3281, 0.9634], ["O", 0.9421, 0.2347, 0.7073], ["O", 0.3256, 0.1576, 0.6404], ["O", 0.6288, 0.633, 0.9199], ["O", 0.128, 0.6048, 0.8126], ["Mg", 0.9967, 0.172, 0.6655], ["Mg", 0.021, 0.5874, 0.8876], ["Mg", 0.9974, 0.1516, 0.9437], ["O", 0.004, 0.4987, 0.963], ["Mg", 0.354, 0.1816, 0.828], ["O", 0.6445, 0.4819, 0.8554], ["Mg", 0.6331, 0.5627, 0.7699], ["Mg", 0.9257, 0.2239, 0.7685], ["Si", 0.4608, 0.9703, 0.8186], ["Mg", 0.1931, 0.3177, 0.8104], ["Mg", 0.1555, 0.382, 0.8865]]}, "structure_after_r2scan": {"lattice_angstrom": [[9.228, 5.328, 0.0], [-9.228, 5.328, 0.0], [0.0, 0.0, 45.219]], "sites_fractional": [["Si", 0.0046, 0.5129, 0.6067], ["Si", 0.1688, 0.8376, 0.6037], ["Si", 0.0044, 0.0004, 0.6043], ["Si", 0.1665, 0.3338, 0.6072], ["Si", 0.3315, 0.6665, 0.6056], ["Si", 0.3367, 0.1695, 0.6043], ["Si", 0.5003, 0.5034, 0.6062], ["Si", 0.6643, 0.8295, 0.6067], ["Si", 0.5019, 0.0019, 0.6066], ["Si", 0.6733, 0.3386, 0.6069], ["Si", 0.8337, 0.6694, 0.6057], ["Si", 0.8345, 0.1707, 0.6079], ["C", 0.1698, 0.6719, 0.5912], ["C", 0.3371, 0.0031, 0.5913], ["C", 0.1684, 0.1694, 0.5916], ["C", 0.3327, 0.4995, 0.5925], ["C", 0.5011, 0.8344, 0.5927], ["C", 0.5035, 0.3376, 0.5933], ["C", 0.6657, 0.6672, 0.5917], ["C", 0.8342, 0.0004, 0.5943], ["C", 0.6684, 0.1688, 0.5928], ["C", 0.836, 0.504, 0.592], ["C", 0.0009, 0.8345, 0.5909], ["C", 0.0014, 0.3391, 0.594], ["Si", 0.167, 0.6674, 0.5499], ["Si", 0.3343, 0.0003, 0.5499], ["Si", 0.1669, 0.1674, 0.5501], ["Si", 0.333, 0.4995, 0.5506], ["Si", 0.5002, 0.8334, 0.5507], ["Si", 0.5008, 0.3343, 0.5507], ["Si", 0.666, 0.6665, 0.5503], ["Si", 0.833, 0.9997, 0.551], ["Si", 0.6672, 0.1671, 0.5509], ["Si", 0.8338, 0.5003, 0.5505], ["Si", 0.9998, 0.8331, 0.5498], ["Si", 0.9999, 0.3347, 0.5513], ["C", 0.1667, 0.5, 0.5365], ["C", 0.3333, 0.8333, 0.5365], ["C", 0.1667, 1.0, 0.5365], ["C", 0.3333, 0.3333, 0.5365], ["C", 0.5, 0.6667, 0.5365], ["C", 0.5, 0.1667, 0.5365], ["C", 0.6667, 0.5, 0.5365], ["C", 0.8333, 0.8333, 0.5365], ["C", 0.6667, 1.0, 0.5365], ["C", 0.8333, 0.3333, 0.5365], ["C", 0.0, 0.6667, 0.5365], ["C", 0.0, 0.1667, 0.5365], ["Si", 0.1667, 0.5, 0.4947], ["Si", 0.3333, 0.8333, 0.4947], ["Si", 0.1667, 1.0, 0.4947], ["Si", 0.3333, 0.3333, 0.4947], ["Si", 0.5, 0.6667, 0.4947], ["Si", 0.5, 0.1667, 0.4947], ["Si", 0.6667, 0.5, 0.4947], ["Si", 0.8333, 0.8333, 0.4947], ["Si", 0.6667, 1.0, 0.4947], ["Si", 0.8333, 0.3333, 0.4947], ["Si", 0.0, 0.6667, 0.4947], ["Si", 0.0, 0.1667, 0.4947], ["C", 0.1667, 0.6667, 0.4807], ["C", 0.3333, 0.0, 0.4807], ["C", 0.1667, 0.1667, 0.4807], ["C", 0.3333, 0.5, 0.4807], ["C", 0.5, 0.8333, 0.4807], ["C", 0.5, 0.3333, 0.4807], ["C", 0.6667, 0.6667, 0.4807], ["C", 0.8333, 0.0, 0.4807], ["C", 0.6667, 0.1667, 0.4807], ["C", 0.8333, 0.5, 0.4807], ["C", 0.0, 0.8333, 0.4807], ["C", 0.0, 0.3333, 0.4807], ["Si", 0.1667, 0.6667, 0.439], ["Si", 0.3333, 0.0, 0.439], ["Si", 0.1667, 0.1667, 0.439], ["Si", 0.3333, 0.5, 0.439], ["Si", 0.5, 0.8333, 0.439], ["Si", 0.5, 0.3333, 0.439], ["Si", 0.6667, 0.6667, 0.439], ["Si", 0.8333, 0.0, 0.439], ["Si", 0.6667, 0.1667, 0.439], ["Si", 0.8333, 0.5, 0.439], ["Si", 0.0, 0.8333, 0.439], ["Si", 0.0, 0.3333, 0.439], ["C", 1.0, 0.5, 0.4252], ["C", 0.1667, 0.8333, 0.4252], ["C", 0.0, 0.0, 0.4252], ["C", 0.1667, 0.3333, 0.4252], ["C", 0.3333, 0.6667, 0.4252], ["C", 0.3333, 0.1667, 0.4252], ["C", 0.5, 0.5, 0.4252], ["C", 0.6667, 0.8333, 0.4252], ["C", 0.5, 1.0, 0.4252], ["C", 0.6667, 0.3333, 0.4252], ["C", 0.8333, 0.6667, 0.4252], ["C", 0.8333, 0.1667, 0.4252], ["Si", 1.0, 0.5, 0.3833], ["Si", 0.1667, 0.8333, 0.3833], ["Si", 0.0, 0.0, 0.3833], ["Si", 0.1667, 0.3333, 0.3833], ["Si", 0.3333, 0.6667, 0.3833], ["Si", 0.3333, 0.1667, 0.3833], ["Si", 0.5, 0.5, 0.3833], ["Si", 0.6667, 0.8333, 0.3833], ["Si", 0.5, 1.0, 0.3833], ["Si", 0.6667, 0.3333, 0.3833], ["Si", 0.8333, 0.6667, 0.3833], ["Si", 0.8333, 0.1667, 0.3833], ["C", 0.1667, 0.6667, 0.3694], ["C", 0.3333, 0.0, 0.3694], ["C", 0.1667, 0.1667, 0.3694], ["C", 0.3333, 0.5, 0.3694], ["C", 0.5, 0.8333, 0.3694], ["C", 0.5, 0.3333, 0.3694], ["C", 0.6667, 0.6667, 0.3694], ["C", 0.8333, 0.0, 0.3694], ["C", 0.6667, 0.1667, 0.3694], ["C", 0.8333, 0.5, 0.3694], ["C", 0.0, 0.8333, 0.3694], ["C", 0.0, 0.3333, 0.3694], ["H", 0.1667, 0.6667, 0.3457], ["H", 0.3333, 0.0, 0.3457], ["H", 0.1667, 0.1667, 0.3457], ["H", 0.3333, 0.5, 0.3457], ["H", 0.5, 0.8333, 0.3457], ["H", 0.5, 0.3333, 0.3457], ["H", 0.6667, 0.6667, 0.3457], ["H", 0.8333, 0.0, 0.3457], ["H", 0.6667, 0.1667, 0.3457], ["H", 0.8333, 0.5, 0.3457], ["H", 0.0, 0.8333, 0.3457], ["H", 0.0, 0.3333, 0.3457], ["Si", 0.002, 0.4973, 0.9993], ["Si", 0.1657, 0.8279, 0.9999], ["Si", 0.0019, 0.9983, 0.001], ["Si", 0.1625, 0.3283, 0.9996], ["Si", 0.3309, 0.6638, 0.0001], ["Si", 0.3323, 0.1621, 0.9998], ["Si", 0.4926, 0.491, 0.9999], ["Si", 0.6618, 0.827, 0.0021], ["Si", 0.4976, 0.9978, 0.9999], ["Si", 0.6652, 0.3305, 0.9998], ["Si", 0.8305, 0.6718, 0.0007], ["Si", 0.828, 0.1619, 0.9983], ["C", 0.165, 0.6629, 0.0143], ["C", 0.3314, 0.9959, 0.0142], ["C", 0.1672, 0.1656, 0.0142], ["C", 0.33, 0.4963, 0.0135], ["C", 0.498, 0.8315, 0.0139], ["C", 0.4987, 0.3296, 0.0139], ["C", 0.6611, 0.6605, 0.0142], ["C", 0.8312, 0.9967, 0.0133], ["C", 0.6652, 0.1642, 0.0135], ["C", 0.8336, 0.5024, 0.0121], ["C", 0.9992, 0.831, 0.0141], ["C", 0.9951, 0.328, 0.0133], ["Si", 0.1663, 0.6659, 0.0556], ["Si", 0.3331, 0.9992, 0.0556], ["Si", 0.1672, 0.1669, 0.0556], ["Si", 0.3324, 0.499, 0.0554], ["Si", 0.4992, 0.8331, 0.0557], ["Si", 0.4994, 0.3323, 0.0555], ["Si", 0.6654, 0.665, 0.056], ["Si", 0.8332, 0.0002, 0.0555], ["Si", 0.6665, 0.1661, 0.0554], ["Si", 0.8337, 0.501, 0.0551], ["Si", 0.0001, 0.8327, 0.0558], ["Si", 0.9988, 0.3321, 0.0552], ["C", 0.1667, 0.5, 0.0695], ["C", 0.3333, 0.8333, 0.0695], ["C", 0.1667, 1.0, 0.0695], ["C", 0.3333, 0.3333, 0.0695], ["C", 0.5, 0.6667, 0.0695], ["C", 0.5, 0.1667, 0.0695], ["C", 0.6667, 0.5, 0.0695], ["C", 0.8333, 0.8333, 0.0695], ["C", 0.6667, 1.0, 0.0695], ["C", 0.8333, 0.3333, 0.0695], ["C", 0.0, 0.6667, 0.0695], ["C", 0.0, 0.1667, 0.0695], ["Si", 0.1667, 0.5, 0.1114], ["Si", 0.3333, 0.8333, 0.1114], ["Si", 0.1667, 1.0, 0.1114], ["Si", 0.3333, 0.3333, 0.1114], ["Si", 0.5, 0.6667, 0.1114], ["Si", 0.5, 0.1667, 0.1114], ["Si", 0.6667, 0.5, 0.1114], ["Si", 0.8333, 0.8333, 0.1114], ["Si", 0.6667, 1.0, 0.1114], ["Si", 0.8333, 0.3333, 0.1114], ["Si", 0.0, 0.6667, 0.1114], ["Si", 0.0, 0.1667, 0.1114], ["C", 0.1667, 0.6667, 0.1253], ["C", 0.3333, 0.0, 0.1253], ["C", 0.1667, 0.1667, 0.1253], ["C", 0.3333, 0.5, 0.1253], ["C", 0.5, 0.8333, 0.1253], ["C", 0.5, 0.3333, 0.1253], ["C", 0.6667, 0.6667, 0.1253], ["C", 0.8333, 0.0, 0.1253], ["C", 0.6667, 0.1667, 0.1253], ["C", 0.8333, 0.5, 0.1253], ["C", 0.0, 0.8333, 0.1253], ["C", 0.0, 0.3333, 0.1253], ["Si", 0.1667, 0.6667, 0.1671], ["Si", 0.3333, 0.0, 0.1671], ["Si", 0.1667, 0.1667, 0.1671], ["Si", 0.3333, 0.5, 0.1671], ["Si", 0.5, 0.8333, 0.1671], ["Si", 0.5, 0.3333, 0.1671], ["Si", 0.6667, 0.6667, 0.1671], ["Si", 0.8333, 0.0, 0.1671], ["Si", 0.6667, 0.1667, 0.1671], ["Si", 0.8333, 0.5, 0.1671], ["Si", 0.0, 0.8333, 0.1671], ["Si", 0.0, 0.3333, 0.1671], ["C", 1.0, 0.5, 0.1808], ["C", 0.1667, 0.8333, 0.1808], ["C", 0.0, 0.0, 0.1808], ["C", 0.1667, 0.3333, 0.1808], ["C", 0.3333, 0.6667, 0.1808], ["C", 0.3333, 0.1667, 0.1808], ["C", 0.5, 0.5, 0.1808], ["C", 0.6667, 0.8333, 0.1808], ["C", 0.5, 1.0, 0.1808], ["C", 0.6667, 0.3333, 0.1808], ["C", 0.8333, 0.6667, 0.1808], ["C", 0.8333, 0.1667, 0.1808], ["Si", 1.0, 0.5, 0.2227], ["Si", 0.1667, 0.8333, 0.2227], ["Si", 0.0, 0.0, 0.2227], ["Si", 0.1667, 0.3333, 0.2227], ["Si", 0.3333, 0.6667, 0.2227], ["Si", 0.3333, 0.1667, 0.2227], ["Si", 0.5, 0.5, 0.2227], ["Si", 0.6667, 0.8333, 0.2227], ["Si", 0.5, 1.0, 0.2227], ["Si", 0.6667, 0.3333, 0.2227], ["Si", 0.8333, 0.6667, 0.2227], ["Si", 0.8333, 0.1667, 0.2227], ["C", 0.1667, 0.6667, 0.2367], ["C", 0.3333, 0.0, 0.2367], ["C", 0.1667, 0.1667, 0.2367], ["C", 0.3333, 0.5, 0.2367], ["C", 0.5, 0.8333, 0.2367], ["C", 0.5, 0.3333, 0.2367], ["C", 0.6667, 0.6667, 0.2367], ["C", 0.8333, 0.0, 0.2367], ["C", 0.6667, 0.1667, 0.2367], ["C", 0.8333, 0.5, 0.2367], ["C", 0.0, 0.8333, 0.2367], ["C", 0.0, 0.3333, 0.2367], ["H", 0.1667, 0.6667, 0.2603], ["H", 0.3333, 0.0, 0.2603], ["H", 0.1667, 0.1667, 0.2603], ["H", 0.3333, 0.5, 0.2603], ["H", 0.5, 0.8333, 0.2603], ["H", 0.5, 0.3333, 0.2603], ["H", 0.6667, 0.6667, 0.2603], ["H", 0.8333, 0.0, 0.2603], ["H", 0.6667, 0.1667, 0.2603], ["H", 0.8333, 0.5, 0.2603], ["H", 0.0, 0.8333, 0.2603], ["H", 0.0, 0.3333, 0.2603], ["Si", 0.7352, 0.7574, 0.9411], ["O", 0.2456, 0.7733, 0.6887], ["O", 0.6314, 0.1536, 0.9062], ["O", 0.313, 0.8652, 0.7989], ["O", 0.3253, 0.6656, 0.9643], ["O", 0.9259, 0.2796, 0.806], ["Si", 0.2825, 0.3252, 0.7438], ["Mg", 0.1514, 0.9808, 0.7602], ["O", 0.5093, 0.3359, 0.9161], ["Mg", 0.0966, 0.4205, 0.7246], ["Mg", 0.6614, 0.1678, 0.6646], ["O", 0.7428, 0.2385, 0.7591], ["Si", 0.5328, 0.5026, 0.8383], ["Si", 0.2871, 0.8157, 0.7244], ["O", 0.123, 0.0588, 0.8044], ["O", 0.6561, 0.7266, 0.7523], ["O", 0.3236, 0.6981, 0.7402], ["Mg", 0.928, 0.0076, 0.8879], ["Mg", 0.7116, 0.2068, 0.8061], ["O", 0.8202, 0.146, 0.961], ["Mg", 0.8385, 0.5124, 0.9487], ["O", 0.8815, 0.9753, 0.69], ["Mg", 0.1858, 0.4991, 0.9424], ["Mg", 0.1946, 0.6769, 0.7764], ["Mg", 0.6655, 0.803, 0.8258], ["Si", 0.9729, 0.917, 0.8185], ["O", 0.5134, 0.1175, 0.8207], ["Si", 0.5862, 0.6586, 0.6654], ["O", 0.8118, 0.0109, 0.747], ["O", 0.2467, 0.0151, 0.8558], ["O", 0.0325, 0.0049, 0.6418], ["Mg", 0.8906, 0.8022, 0.6753], ["O", 0.768, 0.5122, 0.7453], ["O", 0.335, 0.1523, 0.9639], ["O", 0.8447, 0.4496, 0.91], ["Mg", 0.1762, 0.7833, 0.8356], ["O", 0.1626, 0.3228, 0.6435], ["Mg", 0.4024, 0.6545, 0.8891], ["O", 0.5043, 1.0, 0.6429], ["O", 0.0914, 0.7639, 0.8772], ["O", 0.1784, 0.5519, 0.9004], ["O", 0.1253, 0.3631, 0.844], ["O", 0.6447, 0.8043, 0.644], ["O", 0.5, 0.9971, 0.9632], ["O", 0.4993, 0.5152, 0.6437], ["O", 0.9463, 0.8573, 0.7462], ["O", 0.994, 0.4811, 0.7546], ["Si", 0.0852, 0.6277, 0.6745], ["Mg", 0.6426, 0.9617, 0.9385], ["Mg", 0.3327, 0.8258, 0.9409], ["O", 0.2617, 0.388, 0.7122], ["Si", 0.1812, 0.9341, 0.8866], ["O", 0.2852, 0.1738, 0.7427], ["Mg", 0.5059, 0.1772, 0.9403], ["O", 0.587, 0.259, 0.6976], ["Mg", 0.3734, 0.1417, 0.7061], ["O", 0.4679, 0.6681, 0.6873], ["O", 0.919, 0.4508, 0.8504], ["O", 0.6467, 0.6035, 0.8115], ["O", 0.0118, 0.9983, 0.9652], ["O", 0.1468, 0.305, 0.7654], ["O", 0.6075, 0.9426, 0.8107], ["O", 0.0214, 0.5607, 0.6418], ["O", 0.8026, 0.9016, 0.921], ["Mg", 0.1699, 0.9911, 0.9441], ["O", 0.483, 0.8318, 0.9123], ["O", 0.5053, 0.6256, 0.8537], ["Mg", 0.4766, 0.9761, 0.8877], ["O", 0.169, 0.8275, 0.9639], ["O", 0.8285, 0.6782, 0.6407], ["O", 0.8342, 0.1681, 0.6441], ["O", 0.1698, 0.86, 0.6404], ["Mg", 0.71, 0.4648, 0.6769], ["Si", 0.1847, 0.009, 0.6543], ["Mg", 0.467, 0.6325, 0.731], ["O", 0.9869, 0.7717, 0.8185], ["Mg", 0.6081, 0.1356, 0.727], ["O", 0.3872, 0.3541, 0.8256], ["O", 0.8919, 0.9332, 0.8475], ["O", 0.6538, 0.8094, 0.9654], ["Si", 0.8208, 0.0536, 0.7108], ["O", 0.8393, 0.8912, 0.7948], ["O", 0.9597, 0.6513, 0.6903], ["Mg", 0.2745, 0.4899, 0.6702], ["O", 0.1094, 0.5028, 0.6878], ["O", 0.3219, 0.6591, 0.6412], ["O", 0.6854, 0.3415, 0.6426], ["Si", 0.8096, 0.8639, 0.7593], ["O", 0.6733, 0.3323, 0.9639], ["O", 0.6677, 0.0336, 0.6996], ["Mg", 0.4435, 0.8264, 0.6665], ["O", 0.6902, 0.6375, 0.6881], ["Mg", 0.9485, 0.6825, 0.7324], ["Mg", 0.8202, 0.5594, 0.8294], ["Si", 0.8229, 0.4175, 0.7637], ["O", 0.1521, 0.7965, 0.7453], ["O", 0.3471, 0.4594, 0.9115], ["O", 0.9765, 0.2068, 0.9047], ["Si", 0.4836, 0.4627, 0.928], ["O", 0.0906, 0.9952, 0.9043], ["O", 0.3986, 0.8626, 0.8516], ["O", 0.4817, 0.478, 0.9639], ["Mg", 0.8332, 0.2648, 0.9212], ["O", 0.4058, 0.9853, 0.7252], ["O", 0.309, 0.9642, 0.9113], ["Si", 0.0225, 0.4199, 0.8285], ["O", 0.4325, 0.4578, 0.7561], ["O", 0.7714, 0.4216, 0.7971], ["O", 0.8193, 0.6864, 0.9619], ["Mg", 0.6599, 0.3535, 0.8894], ["O", 0.1828, 0.0138, 0.6889], ["O", 0.1487, 0.3219, 0.9635], ["O", 0.9417, 0.2241, 0.7134], ["O", 0.3234, 0.1522, 0.6408], ["O", 0.6298, 0.6221, 0.92], ["O", 0.1263, 0.5786, 0.8137], ["Mg", 0.9957, 0.164, 0.665], ["Mg", 0.0147, 0.5645, 0.8872], ["Mg", 0.9956, 0.1446, 0.9444], ["O", 0.0039, 0.4946, 0.963], ["Mg", 0.3551, 0.1552, 0.8274], ["O", 0.637, 0.4537, 0.8555], ["Mg", 0.6281, 0.5417, 0.7702], ["Mg", 0.9281, 0.2188, 0.7644], ["Si", 0.4592, 0.9406, 0.8196], ["Mg", 0.1827, 0.2849, 0.81], ["Mg", 0.1563, 0.3653, 0.8869]]}, "definitions": "The barrier for holes is the channel's valence edge less the insulator's, and that for electrons is the insulator's conduction edge less the channel's. By our own rule, the glass's valence edge passes over one filled level for every 20 anions, which in oxides usually puts it 0.2 to 0.7 eV under the highest, and with nitrogen can put it further. Its conduction edge passes over up to as many empty levels that are spread over fewer than ten atoms.", "run_times": ["r²SCAN and HSE06 on the channel's crystal (8 atoms): 8 s on 16 vCPUs (Intel Xeon).", "melt, quench and vibrations of the glass with PET-MAD, 6 runs (124 atoms): 2,793 to 3,827 s each on 4 vCPUs (AMD EPYC).", "r²SCAN relaxation of the glass in the DFT code, 6 runs (124 atoms): 147 to 289 s each on 16 vCPUs (AMD EPYC, Intel Xeon).", "levels of the glass in the DFT code, once with HSE06 and twice with dielectric-dependent PBE0, 6 runs (124 atoms): 283 to 440 s each on 16 vCPUs (AMD EPYC, Intel Xeon).", "melt and quench of the insulator on the channel with PET-MAD, 10 runs (295 atoms): 744 to 2,264 s each on 16 vCPUs (AMD EPYC, Intel Xeon).", "r²SCAN relaxation of the stack in the DFT code, 10 runs (391 atoms): 143 to 557 s each on 16 vCPUs (AMD EPYC, Intel Xeon)."]}